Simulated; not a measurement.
{"formula": "MgMnO3", "space_group": "R-3", "property": "quasiparticle band gap", "method": {"name": "G₀W₀ from r²SCAN, without phonons or spin–orbit coupling, but for the values that name the coupling", "program": "VASP 6.6.1", "known_error": "In our tests on 16 magnetic insulators of 3d metals, G₀W₀ from r²SCAN missed the measured gap, mostly an optical one, by 0.35 eV on average and by 1.1 at worst, and was usually too narrow."}, "notes": ["The d orbitals of Mn are filled as in the ground state, but neither r²SCAN nor G₀W₀ has a U.", "The least direct gap is taken within one spin.", "Excitations within a partly filled d shell can absorb light far below this gap.", "VASP gives the quasiparticle levels, in the ground state's magnetic order, and our own scripts extrapolate them in k-points and basis and interpolate them between k-points.", "Coordinates of k are in the reciprocal axes of the conventional cell.", "The remaining notes are on the crystal's structure and ground state.", "r²SCAN+U can choose the wrong magnetic order, or give one to a crystal that really has none."], "caution": "Some of these results are doubtful; see the notes after them.", "values": {"band_gap_eV": 3.7, "gap_type": "indirect", "valence_top_at": "zone-boundary point k = (0.5, 0, 0.5)", "conduction_bottom_at": "near k = (0.71, −0.35, 0.03)", "least_direct_gap_eV": 3.82, "least_direct_gap_at": "near k = (0.36, 0.2, 0.89)", "numerical_error_eV": 0.08, "band_gap_with_spin_orbit_eV": 3.69, "band_gap_in_r²SCAN_eV": 2.5, "distance_between_the_two_spins'_valence_tops_eV": 0.79, "distance_between_the_two_spins'_conduction_bottoms_eV": 0.09, "quasiparticle_weight_at_valence_top": 0.71, "quasiparticle_weight_at_conduction_bottom": 0.7}, "structure": {"cell": {"a": 4.943, "c": 13.712}, "sites": [["Mg", "6c", 0, 0, 0.1407], ["Mn", "6c", 0, 0, 0.342], ["O", "18f", 0.0182, 0.3753, 0.9222]], "relaxed_in": "r²SCAN+U (U = 1.7 eV on Mn)", "starting_structure": "a calculated one from the Materials Project"}, "ground_state": {"method": "r²SCAN+U", "program": "our DFT code", "energy_above_hull_meV_per_atom": 0, "band_gap_eV": 2.6, "magnetic_order": "ferromagnetic"}, "notes_on_the_results": {"notes": ["Both edges belong to the majority spin.", "The valence top of the majority spin lies 0.79 eV above the other spin's, and the conduction bottom of the majority spin lies 0.09 eV below the other spin's. So either spin may have the conduction bottom, whichever is named here. The two bottoms lie 0.66 eV apart in r²SCAN+U and 0.05 eV apart in r²SCAN.", "By their charge within the atoms' spheres, at the nearest k-points that were calculated, the states at the top are 49% O p and 37% Mn d, and those at the bottom 61% Mn d and 25% O p. In these runs r²SCAN's own gap is 2.50 eV. The electrons' permittivity ε∞, in the RPA on r²SCAN's orbitals, is 5.0 on the finest mesh. The quasiparticles' weights Z are 0.71 at the top and 0.70 at the bottom.", "Convergence: meshes of 8 and 16 k-points, with the screening and the empty bands cut off at 100 eV, put the two edge states 3.88 eV apart. Extrapolating the mesh changes that by −0.01 eV, and extrapolating the basis by −0.18 eV. These steps are numerical, and only their sum is G₀W₀'s gap. The basis's effect was found on a coarse mesh, with cutoffs of up to 400 eV, and carried to these states by a fit on their orbitals. The gap's numerical error is about ±0.08 eV, mostly from the basis. The error of the conduction bottoms' distance is about ±0.09 eV.", "With spin–orbit coupling and the spins along c, the gap is 3.69 eV and the two spins' conduction bottoms lie 0.09 eV apart. The shifts are those of like states in PBEsol+U, at the edges' k-points and others near them in energy. They are found in a fixed potential, so any reordering of the d orbitals is left out. Self-consistent r²SCAN+U was tried first, but didn't finish, or didn't reach this state or find its like levels.", "The remaining notes are on the crystal's structure and ground state.", "Learned potentials relaxed some other structures of this formula and put them higher, and DFT didn't calculate them, so one may still be lower."]}, "run_times": {"this_property": ["Our DFT code, r²SCAN+U single point with band energies (10 atoms, 8×8×8 k-mesh, bands at 2 k-points, spin-polarised): 36 s on 4 vCPUs (AMD EPYC 7R32)."]}}